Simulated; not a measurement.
{"formula": "C12H14CaN8", "space_group": "P2_1/c", "property": "band gap under pressure", "method": {"name": "r²SCAN+rVV10, from cells of slightly less and more volume with the shape and atoms relaxed, at 0 K", "program": "dft", "known_error": "In our tests of r²SCAN on nine mostly stiff crystals without moments, the gap's dE/d ln V was on average 1.0 eV from the measured one and its dE/dP 7 meV per GPa, though a soft crystal's error per GPa can be many times that."}, "notes": ["Its molecules, chains or layers are only weakly bound to one another, so the modulus, and any slope per GPa, is rough.", "The remaining notes are on the crystal's structure and ground state.", "The gap in r²SCAN+rVV10 is typically 20 to 30% too narrow, by our tests."], "caution": "Some of these results are doubtful; see the notes after them.", "values": {"gap_slope_with_pressure_meV_per_GPa": 29.8, "gap_slope_with_log_volume_eV": -0.5, "least_direct_gap_slope_with_log_volume_eV": -0.36, "hydrostatic_bulk_modulus_GPa": 16.9}, "structure": {"cell": {"a": 8.862, "b": 8.554, "c": 10.191, "beta": 114.61}, "sites": [["Ca", "2a", 0, 0, 0], ["C", "4e", 0.0912, 0.2216, 0.7619], ["C", "4e", 0.1972, 0.0658, 0.3729], ["C", "4e", 0.2081, 0.1784, 0.4734], ["C", "4e", 0.2797, 0.6949, 0.1713], ["C", "4e", 0.3627, 0.6623, 0.5402], ["C", "4e", 0.4308, 0.6371, 0.1881], ["N", "4e", 0.1222, 0.1301, 0.2374], ["N", "4e", 0.14, 0.1849, 0.9019], ["N", "4e", 0.2387, 0.6791, 0.5791], ["N", "4e", 0.4815, 0.7297, 0.1044], ["H", "4e", 0.032, 0.1384, 0.6758], ["H", "4e", 0.1968, 0.654, 0.2171], ["H", "4e", 0.2385, 0.5544, 0.889], ["H", "4e", 0.2581, 0.1704, 0.5895], ["H", "4e", 0.3696, 0.574, 0.4674], ["H", "4e", 0.4154, 0.2101, 0.4143], ["H", "4e", 0.5057, 0.5407, 0.249]], "relaxed_in": "r²SCAN+rVV10", "starting_structure": "a measured one from the Crystallography Open Database"}, "ground_state": {"method": "r²SCAN+rVV10", "program": "dft", "energy_above_hull_meV_per_atom": 163, "band_gap_eV": 4.33, "magnetic_order": "none"}, "notes_on_the_results": {"notes": ["With 2% less and more volume (steps of 0.02 in ln V), and the shape and atoms relaxed, the pressure changes by +0.36 and −0.31 GPa, which is a bulk modulus of 16.9 GPa. Each 1% of volume changes a by 0.36%, b by 0.29% and c by 0.31%, and the angles too.", "The r²SCAN+rVV10 gap changes by +10 meV when squeezed and by −11 meV when stretched, so dE/d ln V is −0.50 eV and dE/dP is 29.8 meV per GPa.", "The least direct gap changes by +5 meV when squeezed and by −10 meV when stretched, so its dE/d ln V is −0.36 eV and its dE/dP is 21.6 meV per GPa. The two sides differ, so that slope is rough.", "A slope of under 1 eV in the volume is within the method's error, so even its sign is unsure."]}, "run_times": {"this_property": ["r²SCAN+rVV10 relaxation in a fixed cell, 9 runs (70 atoms, 60 k-points): from 25 s (1 step) to 93 s (8 steps) on 16 vCPUs, summing to 8.1 min.", "r²SCAN+rVV10 single point with band energies, 3 runs (70 atoms, 16 k-points, bands at 43 k-points): 18 to 27 s each on 16 vCPUs, summing to 67 s.", "Together these used 2.5 vCPU-hours."]}}